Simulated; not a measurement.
{"title": "Ge in place of Si, by its depth in H-covered Si(110)", "sort": "surface segregation", "process": "epitaxy on Si from the vapour, or its doping, pretreatment or contamination", "equation": "Ge (deep) + Si (shallow) → Ge (shallow) + Si (deep)", "surface": "H-covered Si(110): unreconstructed. Each dangling bond bears H.", "series": [{"series": "surface segregation, as the face changes (dopant: Ge; crystal: Si; cover: H)", "what_changes": "the face", "here": "(110)"}, {"series": "surface segregation, as the dopant changes (crystal: Si; face: (110); cover: H)", "what_changes": "the dopant", "here": "Ge"}, {"series": "surface segregation, as the crystal changes (dopant: Ge; face: (110); cover: H)", "what_changes": "the crystal", "here": "Si"}, {"series": "surface segregation, as the cover changes (dopant: Ge; crystal: Si; face: (110))", "what_changes": "the cover", "here": "H"}], "method": {"slab": "The slab has 9 atomic layers, and was built at the bulk's r²SCAN+rVV10 lattice constants. Its lowest layer is held, as is the underside's ending of H. The top's reconstruction and cover were chosen, and weren't tested against others. The dopant was relaxed from the lattice's sites. No other form, such as an interstitial, was searched for. For this record DFT relaxed all but the 24 held atoms of the slab's 132 (GeSi₁₀₇H₂₄), in a periodic cell of 11.53 by 10.87 Å at 90° (1.25 nm²) that is 30 Å high.", "dft": "Plane-wave PAW DFT in our DFT code, with a cutoff of 510 eV (around which the plane waves fade out), a 2×2 mesh of k-points shifted from Γ by 0.5 and 0.5 of a step, Gaussian smearing of 0.02 eV and a dipole correction. Structures were converged on r²SCAN+rVV10's own forces, to 0.03 eV/Å unless a doubt says otherwise, by our optimiser, in which a learned potential only chooses the next point. Each energy is then a single point with a search for lower electronic states, magnetic ones included. The values in HSE06-D3(BJ), rev-vdW-DF2, RPBE and ωB97M-V are such single points on r²SCAN+rVV10's structures, and not those methods' own minima or saddles. RPBE has no dispersion term, so can put a state that dispersion binds, as it does a large adsorbed molecule, far too high.", "search": "Each slab was relaxed by DFT from the built lattice, with no search for rebuilt forms, so a lower form may exist."}, "known_errors": ["This sort of step missed our check against measurements. Against 6 measured segregation enthalpies on Si(001) and Ge(001), r²SCAN+rVV10 was off by 0.29 eV on average (53% of their mean size), and too low in 4. On the same structures the error was 0.30 eV (53%) in HSE06-D3(BJ), 0.26 eV (47%) in rev-vdW-DF2, 0.28 eV (51%) in RPBE. Of 9 differences over 0.3 eV between those cases, r²SCAN+rVV10 had the right sign in 8, and was off by 0.39 eV (72%) on average. The references are all one laboratory's, from growth that may not have reached equilibrium, and no compound was checked.", "On our structures, mostly of non-metals, VASP's single points repeated 133 of r²SCAN+rVV10's barriers to 0.008 eV on average (1% of their mean size), and 159 reaction energies to 0.012 eV (1%). A finer k-mesh moved such values by under 0.01 eV on average (under 1%), and by 0.17 eV at most.", "Segregation energies can depend more on the k-mesh than that average, where the dopant gives a carrier. A dopant can also give its carrier to the surface's own states, and its energy then needn't have levelled off by the deep reference's layer.", "Energies are electronic ones, extrapolated to no smearing, with no zero-point, thermal or entropy terms and no spin–orbit coupling. They hold for this slab and coverage, and the slab's size wasn't varied for this case."], "values": [{"quantity": "segregation energy to the top atomic layer", "definition": "The neutral slab's energy with the Ge atom there, less that with it in the sixth atomic layer, so it's negative where the shallower site is favoured. There is one Ge atom to 125 Å² of the face, so neither state is the dilute bulk's. In a covered site the Ge atom starts bonded to that site's H.", "eV": {"r²SCAN+rVV10": 0.12, "HSE06-D3(BJ)": 0.11, "rev-vdW-DF2": 0.11, "RPBE": 0.1, "ωB97M-V": 0.13}, "agreement": "The slab's 4 methods with dispersion agree on the sign, and span 0.02 eV, or 17% of r²SCAN+rVV10's value. RPBE, without dispersion, has the same sign as r²SCAN+rVV10."}, {"quantity": "segregation energy to the second atomic layer", "definition": "As for the value before, at this site.", "eV": {"r²SCAN+rVV10": 0.0, "HSE06-D3(BJ)": 0.0, "rev-vdW-DF2": -0.01, "RPBE": 0.0, "ωB97M-V": -0.01}, "agreement": "The slab's 4 methods with dispersion span 0.01 eV."}, {"quantity": "segregation energy to the third atomic layer", "definition": "As for the value before, at this site.", "eV": {"r²SCAN+rVV10": 0.0, "HSE06-D3(BJ)": 0.0, "rev-vdW-DF2": 0.0, "RPBE": 0.0, "ωB97M-V": 0.0}, "agreement": "The slab's 4 methods with dispersion span 0.00 eV."}, {"quantity": "segregation energy to the fourth atomic layer", "definition": "As for the value before, at this site.", "eV": {"r²SCAN+rVV10": 0.0, "HSE06-D3(BJ)": 0.0, "rev-vdW-DF2": 0.0, "RPBE": 0.0, "ωB97M-V": 0.0}, "agreement": "The slab's 4 methods with dispersion span 0.00 eV."}], "states": {"about": "All of these are r²SCAN+rVV10's, unless a key names another method. An atom's number is its place in the cell, and a bonded neighbour is any atom within about 1.3 times the sum of the covalent radii, which at a saddle can be a mere contact. Bader's charges are left out where their basins were doubtful, and on a slab with covalent bonds between like atoms, where their signs can mislead. Löwdin's are on another scale, and are too positive by the electrons that their orbitals miss, as their mean shows. A slab's gap and edges are those of the whole thin slab at its k-points, surface states and underside included, so they aren't the material's own. Those points omit Γ, so they can overstate even the slab's gap, and serve only to compare states. The dipole is the whole cell's, and is positive where its positive end is on top.", "each": [{"state": "Ge in the top atomic layer", "formula": "GeSi₁₀₇H₂₄", "forms_relaxed_by_dft": 1, "bonded_neighbours_Å": {"Ge5": "H131 1.54, Si2 2.38, Si3 2.38, Si17 2.39"}, "loewdin_charges_e": {"Ge5": 0.01, "mean of all atoms": 0.04}, "gap_eV": {"r²SCAN+rVV10": 1.49, "HSE06-D3(BJ)": 1.91}, "band_edges_from_the_vacuum_eV": {"r²SCAN+rVV10": {"highest_filled": -5.02, "lowest_empty": -3.52}, "HSE06-D3(BJ)": {"highest_filled": -5.24, "lowest_empty": -3.33}}, "dipole_e_Å": 0.0, "positions_Å": "Si2 3.82 1.35 22.58; Si3 7.72 1.35 22.58; Ge5 5.77 2.70 22.59; Si17 5.77 4.09 20.65; H131 5.77 3.60 23.84"}, {"state": "Ge in the second atomic layer", "formula": "GeSi₁₀₇H₂₄", "forms_relaxed_by_dft": 1, "bonded_neighbours_Å": {"Ge17": "Si5 2.39, Si21 2.39, Si20 2.39, Si29 2.39"}, "loewdin_charges_e": {"Ge17": -0.09, "mean of all atoms": 0.04}, "gap_eV": {"r²SCAN+rVV10": 1.5, "HSE06-D3(BJ)": 1.91}, "band_edges_from_the_vacuum_eV": {"r²SCAN+rVV10": {"highest_filled": -5.01, "lowest_empty": -3.52}, "HSE06-D3(BJ)": {"highest_filled": -5.23, "lowest_empty": -3.33}}, "dipole_e_Å": 0.0, "positions_Å": "Si5 5.77 2.67 22.62; Ge17 5.77 4.07 20.68; Si20 3.82 5.45 20.66; Si21 7.71 5.46 20.66; Si29 5.77 2.70 18.72"}, {"state": "Ge in the third atomic layer", "formula": "GeSi₁₀₇H₂₄", "forms_relaxed_by_dft": 1, "bonded_neighbours_Å": {"Ge29": "Si26 2.39, Si27 2.39, Si41 2.39, Si17 2.39"}, "loewdin_charges_e": {"Ge29": -0.08, "mean of all atoms": 0.04}, "gap_eV": {"r²SCAN+rVV10": 1.49, "HSE06-D3(BJ)": 1.9}, "band_edges_from_the_vacuum_eV": {"r²SCAN+rVV10": {"highest_filled": -5.01, "lowest_empty": -3.53}, "HSE06-D3(BJ)": {"highest_filled": -5.24, "lowest_empty": -3.34}}, "dipole_e_Å": 0.0, "positions_Å": "Si17 5.77 4.10 20.70; Si26 3.82 1.34 18.74; Si27 7.71 1.34 18.74; Ge29 5.77 2.72 18.75; Si41 5.77 4.09 16.79"}, {"state": "Ge in the fourth atomic layer", "formula": "GeSi₁₀₇H₂₄", "forms_relaxed_by_dft": 1, "bonded_neighbours_Å": {"Ge41": "Si45 2.39, Si44 2.39, Si29 2.39, Si53 2.39"}, "loewdin_charges_e": {"Ge41": -0.08, "mean of all atoms": 0.04}, "gap_eV": {"r²SCAN+rVV10": 1.5, "HSE06-D3(BJ)": 1.91}, "band_edges_from_the_vacuum_eV": {"r²SCAN+rVV10": {"highest_filled": -5.01, "lowest_empty": -3.51}, "HSE06-D3(BJ)": {"highest_filled": -5.23, "lowest_empty": -3.33}}, "dipole_e_Å": 0.0, "positions_Å": "Si29 5.77 2.70 18.77; Ge41 5.77 4.08 16.82; Si44 3.82 5.46 16.82; Si45 7.71 5.46 16.82; Si53 5.77 2.70 14.87"}, {"state": "Ge in the sixth atomic layer", "formula": "GeSi₁₀₇H₂₄", "forms_relaxed_by_dft": 1, "bonded_neighbours_Å": {"Ge65": "Si69 2.39, Si68 2.39, Si77 2.39, Si53 2.39"}, "loewdin_charges_e": {"Ge65": -0.08, "mean of all atoms": 0.04}, "gap_eV": {"r²SCAN+rVV10": 1.5, "HSE06-D3(BJ)": 1.91}, "band_edges_from_the_vacuum_eV": {"r²SCAN+rVV10": {"highest_filled": -5.01, "lowest_empty": -3.51}, "HSE06-D3(BJ)": {"highest_filled": -5.23, "lowest_empty": -3.33}}, "dipole_e_Å": 0.0, "positions_Å": "Si53 5.77 2.70 14.93; Ge65 5.77 4.08 12.98; Si68 3.82 5.46 12.97; Si69 7.71 5.46 12.98; Si77 5.77 2.70 11.03"}]}, "run_times": ["r²SCAN+rVV10 relaxation in our DFT code, with the learned potential PET-MAD choosing the steps, 5 runs (132 atoms): 38 to 61 s each on 16 vCPUs (AMD EPYC).", "r²SCAN+rVV10 single point in our DFT code, with a search for lower electronic states, 5 runs (132 atoms): 77 to 102 s each on 16 vCPUs (AMD EPYC).", "rev-vdW-DF2 single point in our DFT code, with a search for lower electronic states, 5 runs (132 atoms): 50 to 58 s each on 16 vCPUs (AMD EPYC).", "RPBE single point in our DFT code, with a search for lower electronic states, 5 runs (132 atoms): 44 to 54 s each on 16 vCPUs (AMD EPYC).", "HSE06-D3(BJ) single point in our DFT code, with a search for lower electronic states, 5 runs (132 atoms): 20 to 28 s each on one H200.", "ωB97M-V single point in our DFT code, with a search for lower electronic states, 5 runs (132 atoms): 53 to 65 s each on one H200."]}